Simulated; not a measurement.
{"series": "dissociative adsorption, as the crystal changes (reaction: P(SiH₃)₃(g) → P(SiH₃)₂* + SiH₃*; face: (001)-2×1; cover of the other sites: H; site: the two atoms of one dimer)", "what_changes": "the crystal", "about": "These values are gathered from the members' own records, and the series may have further members that aren't given here. A pair of members is compared in the methods that have both. The methods disagree on it if two put it in opposite orders, each by more than any stated margin, and it's otherwise too close to tell if one is within that margin. Signs are counted likewise. A percentage is null where the mean size is within the margin. Agreement between methods doesn't show that they're right.", "quantities": [{"quantity": "the barrier from the lowest earlier minimum on the surface to the saddle, in eV", "methods_and_checks": ["Plane-wave PAW DFT on slabs in the DFT code, with no zero-point terms. A learned potential proposed the structures, r²SCAN+rVV10 converged them, and any other method is a single point on those. This sort of step missed our check against measurements. Against 3 measured activation energies of hydrides' and HCl's sticking on Si(001) and Ge(001), with zero-point terms added and the lowest of our mechanisms for each, r²SCAN+rVV10 was off by 0.33 eV on average (98% of their mean size), and too low in each. On the same structures the error was 0.26 eV (77%) in HSE06-D3(BJ), 0.21 eV (62%) in rev-vdW-DF2, 0.19 eV (57%) in RPBE. An apparent activation energy of sticking is only a rough measure of the saddle's energy from the gas. RPBE has no dispersion term, so can put a state that dispersion binds, as it does a large adsorbed molecule, far too high. The methods' agreement is therefore also counted without it. A value “on a cluster” is a hybrid's on the slab, corrected to the named method on a cluster that is cut from it, and so isn't independent of that hybrid's."], "members": [{"member": "Ge, at the two atoms of one dimer (bare Ge and bare Ge)", "r²SCAN+rVV10": 0.53, "HSE06-D3(BJ)": 0.61, "rev-vdW-DF2": 0.63, "RPBE": 0.43, "ωB97M-V on a cluster": 0.79}, {"member": "Si, at the two atoms of one dimer (bare Si and bare Si)", "r²SCAN+rVV10": 0.25, "HSE06-D3(BJ)": 0.32, "rev-vdW-DF2": 0.29, "RPBE": 0.15, "ωB97M-V on a cluster": 0.47}], "agreement": {"margin": 0.03, "all methods but RPBE and ωB97M-V on a cluster": {"on_each_member's_sign": {"agree": 2, "disagree": 0}, "on_each_pair's_order": {"agree": 1, "disagree": 0}}, "all methods": {"on_each_member's_sign": {"agree": 2, "disagree": 0}, "on_each_pair's_order": {"agree": 1, "disagree": 0}}, "HSE06-D3(BJ) against r²SCAN+rVV10": {"on_each_member's_sign": {"agree": 2, "disagree": 0}, "on_each_pair's_order": {"agree": 1, "disagree": 0}, "mean_difference": 0.075, "mean_absolute_difference_as_percent_of_the_mean_size": 19.2, "mean_absolute_difference_in_changes_between_members_as_percent_of_their_mean_size": 3.6}, "rev-vdW-DF2 against r²SCAN+rVV10": {"on_each_member's_sign": {"agree": 2, "disagree": 0}, "on_each_pair's_order": {"agree": 1, "disagree": 0}, "mean_difference": 0.07, "mean_absolute_difference_as_percent_of_the_mean_size": 17.9, "mean_absolute_difference_in_changes_between_members_as_percent_of_their_mean_size": 21.4}, "RPBE against r²SCAN+rVV10": {"on_each_member's_sign": {"agree": 2, "disagree": 0}, "on_each_pair's_order": {"agree": 1, "disagree": 0}, "mean_difference": -0.1, "mean_absolute_difference_as_percent_of_the_mean_size": 25.6, "mean_absolute_difference_in_changes_between_members_as_percent_of_their_mean_size": 0.0}, "ωB97M-V on a cluster against r²SCAN+rVV10": {"on_each_member's_sign": {"agree": 2, "disagree": 0}, "on_each_pair's_order": {"agree": 1, "disagree": 0}, "mean_difference": 0.24, "mean_absolute_difference_as_percent_of_the_mean_size": 61.5, "mean_absolute_difference_in_changes_between_members_as_percent_of_their_mean_size": 14.3}}}, {"quantity": "the largest rise on the whole way from the reactants to the products, any desorption included, in eV", "methods_and_checks": ["Plane-wave PAW DFT on slabs in the DFT code, with no zero-point terms. A learned potential proposed the structures, r²SCAN+rVV10 converged them, and any other method is a single point on those. This sort of step missed our check against measurements. Against 3 measured activation energies of hydrides' and HCl's sticking on Si(001) and Ge(001), with zero-point terms added and the lowest of our mechanisms for each, r²SCAN+rVV10 was off by 0.33 eV on average (98% of their mean size), and too low in each. On the same structures the error was 0.26 eV (77%) in HSE06-D3(BJ), 0.21 eV (62%) in rev-vdW-DF2, 0.19 eV (57%) in RPBE. An apparent activation energy of sticking is only a rough measure of the saddle's energy from the gas. RPBE has no dispersion term, so can put a state that dispersion binds, as it does a large adsorbed molecule, far too high. The methods' agreement is therefore also counted without it. A value “on a cluster” is a hybrid's on the slab, corrected to the named method on a cluster that is cut from it, and so isn't independent of that hybrid's."], "members": [{"member": "Ge, at the two atoms of one dimer (bare Ge and bare Ge)", "r²SCAN+rVV10": 0.53, "HSE06-D3(BJ)": 0.61, "rev-vdW-DF2": 0.63, "RPBE": 0.43, "ωB97M-V on a cluster": 0.79}, {"member": "Si, at the two atoms of one dimer (bare Si and bare Si)", "r²SCAN+rVV10": 0.25, "HSE06-D3(BJ)": 0.32, "rev-vdW-DF2": 0.29, "RPBE": 0.15, "ωB97M-V on a cluster": 0.47}], "agreement": {"margin": 0.03, "all methods but RPBE and ωB97M-V on a cluster": {"on_each_member's_sign": {"agree": 2, "disagree": 0}, "on_each_pair's_order": {"agree": 1, "disagree": 0}}, "all methods": {"on_each_member's_sign": {"agree": 2, "disagree": 0}, "on_each_pair's_order": {"agree": 1, "disagree": 0}}, "HSE06-D3(BJ) against r²SCAN+rVV10": {"on_each_member's_sign": {"agree": 2, "disagree": 0}, "on_each_pair's_order": {"agree": 1, "disagree": 0}, "mean_difference": 0.075, "mean_absolute_difference_as_percent_of_the_mean_size": 19.2, "mean_absolute_difference_in_changes_between_members_as_percent_of_their_mean_size": 3.6}, "rev-vdW-DF2 against r²SCAN+rVV10": {"on_each_member's_sign": {"agree": 2, "disagree": 0}, "on_each_pair's_order": {"agree": 1, "disagree": 0}, "mean_difference": 0.07, "mean_absolute_difference_as_percent_of_the_mean_size": 17.9, "mean_absolute_difference_in_changes_between_members_as_percent_of_their_mean_size": 21.4}, "RPBE against r²SCAN+rVV10": {"on_each_member's_sign": {"agree": 2, "disagree": 0}, "on_each_pair's_order": {"agree": 1, "disagree": 0}, "mean_difference": -0.1, "mean_absolute_difference_as_percent_of_the_mean_size": 25.6, "mean_absolute_difference_in_changes_between_members_as_percent_of_their_mean_size": 0.0}, "ωB97M-V on a cluster against r²SCAN+rVV10": {"on_each_member's_sign": {"agree": 2, "disagree": 0}, "on_each_pair's_order": {"agree": 1, "disagree": 0}, "mean_difference": 0.24, "mean_absolute_difference_as_percent_of_the_mean_size": 61.5, "mean_absolute_difference_in_changes_between_members_as_percent_of_their_mean_size": 14.3}}}, {"quantity": "the saddle's energy from the gas, in eV", "methods_and_checks": ["Plane-wave PAW DFT on slabs in the DFT code, with no zero-point terms. A learned potential proposed the structures, r²SCAN+rVV10 converged them, and any other method is a single point on those. This sort of step missed our check against measurements. Against 3 measured activation energies of hydrides' and HCl's sticking on Si(001) and Ge(001), with zero-point terms added and the lowest of our mechanisms for each, r²SCAN+rVV10 was off by 0.33 eV on average (98% of their mean size), and too low in each. On the same structures the error was 0.26 eV (77%) in HSE06-D3(BJ), 0.21 eV (62%) in rev-vdW-DF2, 0.19 eV (57%) in RPBE. An apparent activation energy of sticking is only a rough measure of the saddle's energy from the gas. RPBE has no dispersion term, so can put a state that dispersion binds, as it does a large adsorbed molecule, far too high. The methods' agreement is therefore also counted without it. A value “on a cluster” is a hybrid's on the slab, corrected to the named method on a cluster that is cut from it, and so isn't independent of that hybrid's."], "members": [{"member": "Ge, at the two atoms of one dimer (bare Ge and bare Ge)", "r²SCAN+rVV10": -0.82, "HSE06-D3(BJ)": -1.1, "rev-vdW-DF2": -0.61, "RPBE": 0.33, "ωB97M-V on a cluster": -0.79}, {"member": "Si, at the two atoms of one dimer (bare Si and bare Si)", "r²SCAN+rVV10": -1.15, "HSE06-D3(BJ)": -1.47, "rev-vdW-DF2": -1.09, "RPBE": -0.1, "ωB97M-V on a cluster": -1.14}], "agreement": {"margin": 0.03, "all methods but RPBE and ωB97M-V on a cluster": {"on_each_member's_sign": {"agree": 2, "disagree": 0}, "on_each_pair's_order": {"agree": 1, "disagree": 0}}, "all methods": {"on_each_member's_sign": {"agree": 1, "disagree": 1}, "on_each_pair's_order": {"agree": 1, "disagree": 0}}, "HSE06-D3(BJ) against r²SCAN+rVV10": {"on_each_member's_sign": {"agree": 2, "disagree": 0}, "on_each_pair's_order": {"agree": 1, "disagree": 0}, "mean_difference": -0.3, "mean_absolute_difference_as_percent_of_the_mean_size": 30.5, "mean_absolute_difference_in_changes_between_members_as_percent_of_their_mean_size": 12.1}, "rev-vdW-DF2 against r²SCAN+rVV10": {"on_each_member's_sign": {"agree": 2, "disagree": 0}, "on_each_pair's_order": {"agree": 1, "disagree": 0}, "mean_difference": 0.135, "mean_absolute_difference_as_percent_of_the_mean_size": 13.7, "mean_absolute_difference_in_changes_between_members_as_percent_of_their_mean_size": 45.5}, "RPBE against r²SCAN+rVV10": {"on_each_member's_sign": {"agree": 1, "disagree": 1}, "on_each_pair's_order": {"agree": 1, "disagree": 0}, "mean_difference": 1.1, "mean_absolute_difference_as_percent_of_the_mean_size": 111.7, "mean_absolute_difference_in_changes_between_members_as_percent_of_their_mean_size": 30.3}, "ωB97M-V on a cluster against r²SCAN+rVV10": {"on_each_member's_sign": {"agree": 2, "disagree": 0}, "on_each_pair's_order": {"agree": 1, "disagree": 0}, "mean_difference": 0.02, "mean_absolute_difference_as_percent_of_the_mean_size": 2.0, "mean_absolute_difference_in_changes_between_members_as_percent_of_their_mean_size": 6.1}}}, {"quantity": "the adsorption energy, in eV", "methods_and_checks": ["Plane-wave PAW DFT on slabs in the DFT code, with no zero-point terms. A learned potential proposed the structures, r²SCAN+rVV10 converged them, and any other method is a single point on those. This sort of step missed our check against measurements. Against 3 measured activation energies of hydrides' and HCl's sticking on Si(001) and Ge(001), with zero-point terms added and the lowest of our mechanisms for each, r²SCAN+rVV10 was off by 0.33 eV on average (98% of their mean size), and too low in each. On the same structures the error was 0.26 eV (77%) in HSE06-D3(BJ), 0.21 eV (62%) in rev-vdW-DF2, 0.19 eV (57%) in RPBE. An apparent activation energy of sticking is only a rough measure of the saddle's energy from the gas. RPBE has no dispersion term, so can put a state that dispersion binds, as it does a large adsorbed molecule, far too high. The methods' agreement is therefore also counted without it. A value “on a cluster” is a hybrid's on the slab, corrected to the named method on a cluster that is cut from it, and so isn't independent of that hybrid's."], "members": [{"member": "Ge, at the two atoms of one dimer (bare Ge and bare Ge)", "r²SCAN+rVV10": -1.35, "HSE06-D3(BJ)": -1.71, "rev-vdW-DF2": -1.24, "RPBE": -0.11, "ωB97M-V on a cluster": -1.57}, {"member": "Si, at the two atoms of one dimer (bare Si and bare Si)", "r²SCAN+rVV10": -1.4, "HSE06-D3(BJ)": -1.8, "rev-vdW-DF2": -1.38, "RPBE": -0.25, "ωB97M-V on a cluster": -1.61}], "agreement": {"margin": 0.03, "all methods but RPBE and ωB97M-V on a cluster": {"on_each_member's_sign": {"agree": 2, "disagree": 0}, "on_each_pair's_order": {"agree": 1, "disagree": 0}}, "all methods": {"on_each_member's_sign": {"agree": 2, "disagree": 0}, "on_each_pair's_order": {"agree": 1, "disagree": 0}}, "HSE06-D3(BJ) against r²SCAN+rVV10": {"on_each_member's_sign": {"agree": 2, "disagree": 0}, "on_each_pair's_order": {"agree": 1, "disagree": 0}, "mean_difference": -0.38, "mean_absolute_difference_as_percent_of_the_mean_size": 27.6, "mean_absolute_difference_in_changes_between_members_as_percent_of_their_mean_size": 80.0}, "rev-vdW-DF2 against r²SCAN+rVV10": {"on_each_member's_sign": {"agree": 2, "disagree": 0}, "on_each_pair's_order": {"agree": 1, "disagree": 0}, "mean_difference": 0.065, "mean_absolute_difference_as_percent_of_the_mean_size": 4.7, "mean_absolute_difference_in_changes_between_members_as_percent_of_their_mean_size": 180.0}, "RPBE against r²SCAN+rVV10": {"on_each_member's_sign": {"agree": 2, "disagree": 0}, "on_each_pair's_order": {"agree": 1, "disagree": 0}, "mean_difference": 1.19, "mean_absolute_difference_as_percent_of_the_mean_size": 86.9, "mean_absolute_difference_in_changes_between_members_as_percent_of_their_mean_size": 180.0}, "ωB97M-V on a cluster against r²SCAN+rVV10": {"on_each_member's_sign": {"agree": 2, "disagree": 0}, "on_each_pair's_order": {"agree": 1, "disagree": 0}, "mean_difference": -0.215, "mean_absolute_difference_as_percent_of_the_mean_size": 15.6, "mean_absolute_difference_in_changes_between_members_as_percent_of_their_mean_size": 20.0}}}, {"quantity": "the reaction energy, in eV", "methods_and_checks": ["Plane-wave PAW DFT on slabs in the DFT code, with no zero-point terms. A learned potential proposed the structures, r²SCAN+rVV10 converged them, and any other method is a single point on those. This sort of step missed our check against measurements. Against 3 measured activation energies of hydrides' and HCl's sticking on Si(001) and Ge(001), with zero-point terms added and the lowest of our mechanisms for each, r²SCAN+rVV10 was off by 0.33 eV on average (98% of their mean size), and too low in each. On the same structures the error was 0.26 eV (77%) in HSE06-D3(BJ), 0.21 eV (62%) in rev-vdW-DF2, 0.19 eV (57%) in RPBE. An apparent activation energy of sticking is only a rough measure of the saddle's energy from the gas. RPBE has no dispersion term, so can put a state that dispersion binds, as it does a large adsorbed molecule, far too high. The methods' agreement is therefore also counted without it. A value “on a cluster” is a hybrid's on the slab, corrected to the named method on a cluster that is cut from it, and so isn't independent of that hybrid's."], "members": [{"member": "Ge, at the two atoms of one dimer (bare Ge and bare Ge)", "r²SCAN+rVV10": -2.08, "HSE06-D3(BJ)": -2.42, "rev-vdW-DF2": -1.74, "RPBE": -0.72, "ωB97M-V on a cluster": -2.31}, {"member": "Si, at the two atoms of one dimer (bare Si and bare Si)", "r²SCAN+rVV10": -2.65, "HSE06-D3(BJ)": -3.01, "rev-vdW-DF2": -2.51, "RPBE": -1.41, "ωB97M-V on a cluster": -2.87}], "agreement": {"margin": 0.03, "all methods but RPBE and ωB97M-V on a cluster": {"on_each_member's_sign": {"agree": 2, "disagree": 0}, "on_each_pair's_order": {"agree": 1, "disagree": 0}}, "all methods": {"on_each_member's_sign": {"agree": 2, "disagree": 0}, "on_each_pair's_order": {"agree": 1, "disagree": 0}}, "HSE06-D3(BJ) against r²SCAN+rVV10": {"on_each_member's_sign": {"agree": 2, "disagree": 0}, "on_each_pair's_order": {"agree": 1, "disagree": 0}, "mean_difference": -0.35, "mean_absolute_difference_as_percent_of_the_mean_size": 14.8, "mean_absolute_difference_in_changes_between_members_as_percent_of_their_mean_size": 3.5}, "rev-vdW-DF2 against r²SCAN+rVV10": {"on_each_member's_sign": {"agree": 2, "disagree": 0}, "on_each_pair's_order": {"agree": 1, "disagree": 0}, "mean_difference": 0.24, "mean_absolute_difference_as_percent_of_the_mean_size": 10.1, "mean_absolute_difference_in_changes_between_members_as_percent_of_their_mean_size": 35.1}, "RPBE against r²SCAN+rVV10": {"on_each_member's_sign": {"agree": 2, "disagree": 0}, "on_each_pair's_order": {"agree": 1, "disagree": 0}, "mean_difference": 1.3, "mean_absolute_difference_as_percent_of_the_mean_size": 55.0, "mean_absolute_difference_in_changes_between_members_as_percent_of_their_mean_size": 21.1}, "ωB97M-V on a cluster against r²SCAN+rVV10": {"on_each_member's_sign": {"agree": 2, "disagree": 0}, "on_each_pair's_order": {"agree": 1, "disagree": 0}, "mean_difference": -0.225, "mean_absolute_difference_as_percent_of_the_mean_size": 9.5, "mean_absolute_difference_in_changes_between_members_as_percent_of_their_mean_size": 1.8}}}]}